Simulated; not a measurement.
{"formula": "Gd6CoCl10", "space_group": "P-1", "property": "electronic permittivity and Born charges", "method": {"name": "HSE06 perturbation theory, with the ions held, on the structure from r²SCAN+rVV10, in its magnetic order", "program": "dft", "known_error": "In our tests of HSE06 on 15 magnetic insulators, beside four in which it gave no value or didn't finish, the electronic permittivity was typically 6% from the measured one, and no crystal's mean error was much over 10%, except in two compounds of Eu, whose values were 20 and 51% too high."}, "notes": ["The indices and the reflectance, at normal incidence, hold well below the gap and above the vibrations, and the polarisability is by Clausius and Mossotti's relation. A single permittivity is a mean over directions, and the single index and the reflectance follow from the mean electronic permittivity. The principal indices are listed lowest first, and the birefringence is their spread.", "Tensors have x along a and y in the plane of a and b, and a Born tensor is that of the atom at its site's listed position, with a row for each direction of the field. An element's sites are numbered in the structure's order.", "The structure's stability wasn't tested in HSE06.", "The remaining notes are on the crystal's structure and ground state.", "Without a U, the gap in r²SCAN+rVV10 of a compound with moments on an open d shell can be several times too narrow.", "r²SCAN+rVV10 can choose the wrong magnetic order, or give one to a crystal that really has none."], "caution": "Some of these results are doubtful; see the notes after them.", "values": {"electronic_permittivity": 4.9, "refractive_index": 2.21, "principal_refractive_indices": [2.072, 2.211, 2.347], "birefringence": 0.275, "reflectance_below_the_gap": 0.143, "electronic_polarisability_Å3_per_formula_unit": 63.1, "electronic_permittivity_tensor": [[5.48, 0.06, -0.15], [0.06, 4.82, -0.21], [-0.15, -0.21, 4.39]], "born_charges_e": [{"site": "Gd1", "mean": 2.56, "tensor": [[2.76, -0.01, -0.2], [0.12, 1.78, -0.48], [-0.17, -0.51, 3.14]]}, {"site": "Gd2", "mean": 2.93, "tensor": [[2.86, -0.06, -0.45], [0.08, 3.73, -0.15], [-0.3, -0.17, 2.21]]}, {"site": "Gd3", "mean": 2.58, "tensor": [[3.27, 0.01, 0], [-0.06, 2.41, 0.12], [0.1, 0.22, 2.07]]}, {"site": "Co", "mean": -3.33, "tensor": [[-3.81, 0.13, 0.16], [-0.04, -3.43, 0.19], [0.04, 0.18, -2.74]]}, {"site": "Cl1", "mean": -1.4, "tensor": [[-0.93, -0.01, 0.62], [-0.12, -1.07, 0.65], [0.74, 0.73, -2.21]]}, {"site": "Cl2", "mean": -1.23, "tensor": [[-1.79, 0.07, 0.23], [0.05, -0.98, -0.04], [0.09, -0.13, -0.92]]}, {"site": "Cl3", "mean": -1.43, "tensor": [[-0.94, 0.17, -0.13], [0.18, -2.79, 0.02], [-0.2, -0.07, -0.55]]}, {"site": "Cl4", "mean": -1.08, "tensor": [[-0.99, -0.17, -0.21], [-0.16, -0.63, -0.18], [-0.17, -0.16, -1.63]]}, {"site": "Cl5", "mean": -1.27, "tensor": [[-2.34, -0.06, 0.05], [-0.05, -0.72, -0.02], [-0.12, 0.01, -0.74]]}]}, "structure": {"cell": {"a": 7.076, "b": 8.819, "c": 8.661, "alpha": 110.09, "beta": 107.58, "gamma": 97.09}, "sites": [["Gd", "2i", 0.021, 0.9005, 0.6974], ["Gd", "2i", 0.1368, 0.7488, 0.0515], ["Gd", "2i", 0.3799, 0.1977, 0.1541], ["Co", "1a", 0, 0, 0], ["Cl", "2i", 0.0935, 0.8308, 0.3735], ["Cl", "2i", 0.1926, 0.6392, 0.7313], ["Cl", "2i", 0.2557, 0.4576, 0.0806], ["Cl", "2i", 0.3733, 0.2831, 0.4789], ["Cl", "2i", 0.4439, 0.0783, 0.8234]], "relaxed_in": "r²SCAN+rVV10", "starting_structure": "a calculated one from the Materials Project"}, "ground_state": {"method": "r²SCAN+rVV10", "program": "dft", "energy_above_hull_meV_per_atom": 0, "magnetic_order": "antiferromagnetic"}, "notes_on_the_results": {"notes": ["Where the gap without exact exchange is narrow or closed, as it is here, HSE06's electronic permittivity can be far off."]}, "run_times": {"this_property": ["HSE06 single point (34 atoms, 12 k-points, spin-polarised): 2.1 min on 16 vCPUs (AMD EPYC).", "HSE06 DFPT permittivity and Born charges with their ground state (34 atoms, 12 k-points, further k-points of its own for the field's response, spin-polarised): 38 min on 32 vCPUs (AMD EPYC).", "Together these used 21 vCPU-hours."]}}